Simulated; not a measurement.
{"stack_from_the_bottom_up": "W(110) | about 7.5 C atoms per nm² | Cu(111)", "subject": "The electrical resistance and the adhesion of a join that holds foreign atoms, such as an etch, a precursor or the air leaves, as at the floor of a via in a chip's wiring.", "series": ["W(110) | about 7.5 C atoms per nm² | another conductor (what changes is that conductor, and with it the match of the lattices)", "Cu(111) | about 7.5 C atoms per nm² | another conductor (what changes is that conductor, and with it the match of the lattices)", "About 7.5 foreign atoms per nm² between W(110) and Cu(111) (what changes is their element)"], "method": {"structure": "Plane-wave PAW r²SCAN in our DFT code, at 0 K, with a smooth cutoff centred on 450 eV and no spin–orbit coupling. The slab has 165 atoms and 100 Å², with vacuum beyond it and a dipole correction. Its crystals share one plane lattice, at which each bulk was relaxed along the normal. Each lead's outer planes keep that bulk's spacing, and the upper ones move as one block. The rest was relaxed with 10 k-points in the plane and 0.2 eV of Gaussian smearing, without spin.", "search": "The learned potentials PET-MAD-XS and PET-MAD proposed forms, in 2,340 relaxations and short anneals. Those varied each crystal's translation and twin, the foreign atoms' places, and the number of each lead's atoms at its face (by whole formula units), which come from or go to its bulk. The first, independent searches ended 0.00, 0.01, 0.07 and 0.13 J/m² over PET-MAD's lowest, and others went on from their forms, so a lower one may well exist. r²SCAN relaxed 12 forms, and the lowest that kept both leads' crystals whole is given. The faces, their orientation and the repeat were chosen, and the foreign atoms were kept at the join and from forming a gas's molecules, so their loss wasn't tried.", "resistance": "Landauer transmission at zero bias between two semi-infinite perfect crystals, from plane-wave PAW DFT in our DFT code, in r²SCAN, PBEsol, LAK (the meta-GGA of Lebeda, Aschebrock and Kümmel) and PBEsol+SOC (with spin–orbit coupling), all on one structure. The junction's potential comes from a slab of 325 atoms, with about 15 Å or more of each crystal, k-points that span 38 Å or more, a Gaussian smearing of 0.1 eV and no search for lower electronic states. Each crystal's potential comes from a bulk run of its own. The plane waves fade out smoothly around 450 eV in r²SCAN, 390 eV in PBEsol, 570 eV in LAK and 390 eV in PBEsol+SOC. The conductance per area, G, is averaged over the electrons' energies at 300 K, with the atoms at rest, and is summed over 62 inequivalent k-points in r²SCAN, on a fixed mesh of 12×10. With G₁ and G₂ the perfect crystals' ballistic conductances, the specific resistance is 1/G − (1/G₁ + 1/G₂)/2, a formula that takes the arriving electrons' directions to be randomised. 1 fΩ m² is 10⁻¹⁵ Ω m².", "adhesion": "The work of separation is the least that was found for a cut at the join, with the foreign atoms free to take any place on either face, so a fast crack may need more. The leads' atoms only relax after each such move, though that can rebuild a face. None comes from or goes to the bulk on parting, so the faces keep any vacancies of the join. The potentials relaxed 700 partings, and r²SCAN their best 4. Those came from two independent searches, whose works differed by 0.04 J/m² (1.4%). They tried other places for the foreign atoms only in cuts that ran among them or within about a plane of the nearest, though then from any depth, and only relaxed the other cuts. Each half keeps the stack's plane lattice, and was shaken and relaxed by r²SCAN, with no other search for reconstructions. The energies are single points with 18 k-points and 0.15 eV of smearing, extrapolated to none, each with a search for lower electronic states, which tries other magnetic orders in r²SCAN only. PBEsol and RPBE use r²SCAN's structures, scaled evenly to their own mean volume of the two leads."}, "checks_and_errors": {"resistance": "This method missed its lab check. On sharp joins of 27 pairs of elemental metals, the main method differed from the resistances measured in cold, mostly sputtered multilayers by a factor of 1.8 on average, with 16 too high, and several off by over threefold. A magnet counted by a quarter of the sum of its two spins' resistances. Without the 4 pairs that mix most in those samples the mean factor was 1.6. Where two pairs' measurements differ by over 75%, it ordered them rightly 83% of the time. Through a layer of h-BN it was many orders of magnitude under the one measurement, whose transferred sheet may not have been in clean contact. We found no usable measurement for a conducting liner, a residue or a compound's join. As a second code, SIESTA with TBtrans repeated 88 of our smaller junctions in PBEsol, on the same structures and by the same formula. Of those, 53 had a liner or residue, and 81 were drawn at random. It gave no result on 2 more. It hadn't finished 2 more. Our DFT code's whole resistance differed from SIESTA's by a median 1.9%, and by at most 17%.", "adhesion": "Works of adhesion missed our lab check, on 12 similar pairs, nearly all with Cu. Clean cells at 0 K differed from the measurements, most of which were made hot, by 99% of their size on average (10 too high).", "our_tests_of_these_stacks": "In 12 stacks, longer leads with refined k-points moved the resistance by under 4%, but by 9% through graphene. In eight, denser k-points moved the work by under 1%. The structure is far less sure. Nearly tied forms have differed twofold in resistance. In ten such joins a repeat of 1.6 to 2 times the area, with nearly the same amount, changed the resistance by a median 11% and by up to 33%. It changed the work by a median 11% and by up to 43%, except that the weakest join's doubled. Those changes include any misses of the searches. In 12 drawn at random, a search of twice the effort from another seed ended over 0.01 J/m² lower twice and higher twice, by up to 0.09 J/m² (about 4% of a typical work). ", "limits": "A join with foreign atoms is in the lowest form that was found with the conductors' faces free to rearrange, and not as a process would leave it. Leads of one conductor are aligned or twinned, so their clean join has no ordinary grain boundary and little or no resistance, whereas two conductors' has its own. The repeat is too small for wide islands. Semilocal functionals can make an oxide or a halide conduct too well."}, "layers_in_r²SCAN": {"lower W": {"crystal": "bcc", "surface_cells": 14, "principal_strains_in_the_plane_percent": [1.3, -1.1], "strain_along_the_normal_percent": 0.0}, "C": {"atoms": {"C": 7}, "atoms_per_nm2": 7.0, "range_of_their_heights_A": 1.86}, "upper Cu": {"crystal": "fcc", "surface_cells": 18, "principal_strains_in_the_plane_percent": [1.2, -1.3], "strain_along_the_normal_percent": 0.0, "least_angle_between_its_closest_rows_and_those_of_the_crystal_below_deg": 6}, "atoms_added_to_the_lower_and_the_upper_lead's_perfect_face": [-1, -1]}, "resistance": {"by_method": {"r²SCAN": {"specific_resistance_fOhm_m2": 1.55, "conductance_per_fOhm_m2": 0.3819, "perfect_crystal's_ballistic_conductance_per_fOhm_m2": {"lower W": 0.805, "upper Cu": 1.12}, "percent_of_channels_reflected": {"lower W": 52.6, "upper Cu": 65.8}, "percent_that_must_reflect_for_want_of_a_channel_at_the_same_wavevector_of_this_cell": {"lower W": 4.0, "upper Cu": 31.0}, "change_in_the_resistance_on_every_other_k_point_percent": 0.8}, "PBEsol": {"specific_resistance_fOhm_m2": 1.44, "conductance_per_fOhm_m2": 0.408, "perfect_crystal's_ballistic_conductance_per_fOhm_m2": {"lower W": 0.884, "upper Cu": 1.12}, "percent_of_channels_reflected": {"lower W": 53.8, "upper Cu": 63.4}, "percent_that_must_reflect_for_want_of_a_channel_at_the_same_wavevector_of_this_cell": {"lower W": 6.0, "upper Cu": 25.0}, "change_in_the_resistance_on_every_other_k_point_percent": 0.5}, "LAK": {"specific_resistance_fOhm_m2": 1.67, "conductance_per_fOhm_m2": 0.3532, "perfect_crystal's_ballistic_conductance_per_fOhm_m2": {"lower W": 0.7, "upper Cu": 1.12}, "percent_of_channels_reflected": {"lower W": 49.5, "upper Cu": 68.4}, "percent_that_must_reflect_for_want_of_a_channel_at_the_same_wavevector_of_this_cell": {"lower W": 1.0, "upper Cu": 38.0}, "change_in_the_resistance_on_every_other_k_point_percent": 0.9}, "PBEsol+SOC": {"specific_resistance_fOhm_m2": 1.6, "conductance_per_fOhm_m2": 0.3689, "perfect_crystal's_ballistic_conductance_per_fOhm_m2": {"lower W": 0.75, "upper Cu": 1.12}, "percent_of_channels_reflected": {"lower W": 50.8, "upper Cu": 66.9}, "percent_that_must_reflect_for_want_of_a_channel_at_the_same_wavevector_of_this_cell": {"lower W": 3.0, "upper Cu": 35.0}, "change_in_the_resistance_on_every_other_k_point_percent": -2.1}}, "range_across_methods_as_percent_of_their_mean": 14.8, "what_it_adds_to_a_via_of_10_by_10_nm_in_r²SCAN_ohm": 15.5}, "adhesion": {"the weakest cut": {"work_of_separation_J_m2": {"r²SCAN": 2.69, "PBEsol": 3.06, "RPBE": 1.96}, "C_atoms_on_each_half": {"lower": 7, "upper": 0}, "outer_layers_of_each_relaxed_half_ending_at_its_face": {"lower": "14 W / 13 W + 6 C / 1 C", "upper": "18 Cu / 18 Cu / 17 Cu"}, "work_functions_of_the_parted_faces_in_r²SCAN_eV": {"lower half": 4.75, "upper half": 4.78}}}, "other_low_forms": [{"r²SCAN_energy_over_the_given_form_J_m2": 0.013, "atoms_added_to_the_lower_and_the_upper_lead's_perfect_face": [-1, 0], "r²SCAN_specific_resistance_fOhm_m2": 1.6}, {"r²SCAN_energy_over_the_given_form_J_m2": 0.045, "atoms_added_to_the_lower_and_the_upper_lead's_perfect_face": [-1, 0], "r²SCAN_specific_resistance_fOhm_m2": 1.53}], "with_copper_for_comparison": {"Cu(111) | about 7.5 C atoms per nm² | Cu(111)": {"specific_resistance_fOhm_m2": {"r²SCAN": 0.567, "PBEsol": 0.557, "LAK": 0.581}, "work_of_separation_J_m2": {"r²SCAN": 2.4, "PBEsol": 2.69, "RPBE": 1.56}}}, "bonds_and_charges_in_r²SCAN": {"C": {"its_atoms": {"C": {"atoms": 7, "mean_bader_charge_e": -1.41}}, "their_neighbours": {"C-C": {"shortest_A": 1.48, "within_1.82_A": {"for_each_atom": 0.3, "mean_A": 1.48}}, "C-Cu": {"shortest_A": 1.99, "within_2.5_A": {"for_each_atom": 0.7, "mean_A": 2.09}}, "C-W": {"shortest_A": 1.99, "within_2.65_A": {"for_each_atom": 5.1, "mean_A": 2.18}}}, "the_leads'_atoms_within_its_range_of_heights": {"W": {"atoms": 13, "mean_bader_charge_e": 0.6}}, "the_leads'_atoms_that_it_touches_beyond_that_range": {"W": {"atoms": 9, "mean_bader_charge_e": 0.28}, "Cu": {"atoms": 5, "mean_bader_charge_e": 0.07}}}, "the leads' deeper relaxed planes": {"lower W": {"W": {"atoms": 19, "mean_bader_charge_e": 0.02}}, "upper Cu": {"Cu": {"atoms": 36, "mean_bader_charge_e": 0.0}}}, "net_bader_charge_e_per_nm2": {"C": -9.9}}, "notes": ["From the bottom up, the repeat's layers of atoms around the C are 14 W / 14 W / 3 C / 13 W + 4 C (over 1.0 Å) / 17 Cu / 18 Cu, with 2.2, 1.4, 1.0, 2.2 and 2.1 Å between their mean heights. Those foreign atoms have 1 bond to each other. The plane there that the fewest bonds between the leads' atoms cross has 87% as many as in the lower crystal, counting a bond as fading from 2.82 to 3.15 Å."], "structure": {"about": "The relaxed slab. Its first 28 atoms and its next 36 are perfect crystal, which the lower and the upper lead continue.", "cell_A": [[8.8609, 0.0, 0.0], [-2.2152, 11.2346, 0.0], [0.0, 0.0, 33.0]], "atoms_A": [["W", 6.646, 4.815, 8.741], ["W", 0.0, 3.21, 8.741], ["W", 2.215, 1.605, 8.741], ["W", 4.43, 0.0, 8.741], ["W", 4.43, 9.63, 8.741], ["W", 6.646, 8.025, 8.741], ["W", 0.0, 6.42, 8.741], ["W", 2.215, 4.815, 8.741], ["W", 4.43, 3.21, 8.741], ["W", 6.646, 1.605, 8.741], ["W", 0.0, 0.0, 8.741], ["W", 0.0, 9.63, 8.741], ["W", 2.215, 8.025, 8.741], ["W", 4.43, 6.42, 8.741], ["W", 6.646, 3.21, 6.5], ["W", 0.0, 1.605, 6.5], ["W", 2.215, 0.0, 6.5], ["W", 2.215, 9.63, 6.5], ["W", 4.43, 8.025, 6.5], ["W", 6.646, 6.42, 6.5], ["W", 0.0, 4.815, 6.5], ["W", 2.215, 3.21, 6.5], ["W", 4.43, 1.605, 6.5], ["W", 6.646, 0.0, 6.5], ["W", 6.646, 9.63, 6.5], ["W", 0.0, 8.025, 6.5], ["W", 2.215, 6.42, 6.5], ["W", 4.43, 4.815, 6.5], ["Cu", 3.442, 5.646, 24.018], ["Cu", 5.657, 4.398, 24.018], ["Cu", 7.872, 3.15, 24.018], ["Cu", 1.226, 1.901, 24.018], ["Cu", 3.442, 0.653, 24.018], ["Cu", 3.442, 10.639, 24.018], ["Cu", 5.657, 9.391, 24.018], ["Cu", -0.989, 8.143, 24.018], ["Cu", 1.226, 6.895, 24.018], ["Cu", 1.226, 4.398, 24.018], ["Cu", 3.442, 3.15, 24.018], ["Cu", 5.657, 1.901, 24.018], ["Cu", 7.872, 0.653, 24.018], ["Cu", -0.989, 10.639, 24.018], ["Cu", 1.226, 9.391, 24.018], ["Cu", 3.442, 8.143, 24.018], ["Cu", 5.657, 6.895, 24.018], ["Cu", -0.989, 5.646, 24.018], ["Cu", 1.993, 5.646, 26.083], ["Cu", 4.208, 4.398, 26.083], ["Cu", 6.424, 3.15, 26.083], ["Cu", -0.222, 1.901, 26.083], ["Cu", 1.993, 0.653, 26.083], ["Cu", 1.993, 10.639, 26.083], ["Cu", 4.208, 9.391, 26.083], ["Cu", 6.424, 8.143, 26.083], ["Cu", -0.222, 6.895, 26.083], ["Cu", -0.222, 4.398, 26.083], ["Cu", 1.993, 3.15, 26.083], ["Cu", 4.208, 1.901, 26.083], ["Cu", 6.424, 0.653, 26.083], ["Cu", 6.424, 10.639, 26.083], ["Cu", -0.222, 9.391, 26.083], ["Cu", 1.993, 8.143, 26.083], ["Cu", 4.208, 6.895, 26.083], ["Cu", 6.424, 5.646, 26.083], ["W", 6.664, 9.698, 15.445], ["W", -0.066, 7.848, 15.5], ["W", 2.227, 6.295, 15.549], ["W", 4.461, 4.636, 15.462], ["W", 6.659, 2.832, 15.5], ["W", 0.084, 1.519, 15.448], ["W", 1.23, 10.263, 15.626], ["W", 3.806, 8.533, 15.98], ["W", 6.31, 6.774, 15.622], ["W", -0.133, 4.801, 15.461], ["W", 2.125, 3.266, 15.507], ["W", 4.291, 1.646, 15.453], ["W", 6.485, 0.036, 15.496], ["W", 6.762, 7.988, 13.124], ["W", 0.013, 6.386, 13.249], ["W", 2.214, 4.791, 13.266], ["W", 4.409, 3.176, 13.216], ["W", 6.63, 1.584, 13.194], ["W", 8.825, 0.002, 13.163], ["W", -0.03, 9.648, 13.223], ["W", 2.184, 8.065, 13.315], ["W", 4.422, 6.465, 13.278], ["W", 6.612, 4.82, 13.297], ["W", -0.027, 3.192, 13.256], ["W", 2.209, 1.571, 13.234], ["W", 2.252, 11.217, 13.158], ["W", 4.511, 9.595, 13.186], ["W", 6.651, 6.401, 10.984], ["W", -0.004, 4.81, 11.006], ["W", 2.207, 3.214, 10.995], ["W", 4.421, 1.624, 10.958], ["W", 6.641, -0.001, 10.954], ["W", 6.651, 9.632, 10.951], ["W", 0.021, 8.017, 10.979], ["W", 2.213, 6.425, 11.023], ["W", 4.425, 4.835, 11.018], ["W", 6.639, 3.222, 10.991], ["W", -0.003, 1.616, 10.982], ["W", 2.213, 0.002, 10.977], ["W", 2.217, 9.621, 10.98], ["W", 4.43, 8.014, 10.99], ["Cu", 5.761, 4.377, 17.812], ["Cu", 7.874, 0.717, 17.724], ["Cu", 3.564, 3.147, 17.735], ["Cu", 3.241, 10.556, 17.801], ["Cu", 5.445, 9.534, 17.794], ["Cu", -1.082, 10.688, 17.766], ["Cu", -1.32, 8.236, 17.769], ["Cu", 1.094, 6.921, 17.888], ["Cu", 1.251, 4.485, 17.726], ["Cu", 5.684, 1.828, 17.748], ["Cu", 5.365, 7.046, 18.016], ["Cu", 1.282, 1.979, 17.813], ["Cu", 3.385, 0.63, 17.84], ["Cu", 1.032, 9.329, 18.009], ["Cu", 3.391, 5.603, 17.939], ["Cu", -1.065, 5.786, 17.784], ["Cu", 8.011, 3.188, 17.732], ["Cu", 6.343, 5.681, 19.888], ["Cu", -0.289, 4.443, 19.824], ["Cu", 1.982, 3.184, 19.837], ["Cu", 4.179, 1.899, 19.86], ["Cu", 6.362, 0.619, 19.846], ["Cu", 6.333, 10.665, 19.869], ["Cu", -0.365, 9.421, 19.944], ["Cu", 1.893, 8.131, 19.961], ["Cu", 4.064, 6.891, 20.014], ["Cu", 4.195, 4.393, 19.898], ["Cu", 6.408, 3.134, 19.839], ["Cu", -0.258, 1.916, 19.858], ["Cu", 1.924, 0.673, 19.88], ["Cu", 1.899, 10.637, 19.93], ["Cu", 4.083, 9.356, 19.86], ["Cu", 6.296, 8.194, 19.944], ["Cu", -0.339, 6.955, 19.897], ["Cu", 1.899, 5.654, 19.91], ["Cu", 4.904, 5.64, 21.986], ["Cu", 7.114, 4.4, 21.933], ["Cu", 0.475, 3.167, 21.915], ["Cu", 2.691, 1.916, 21.937], ["Cu", 4.905, 0.662, 21.951], ["Cu", 4.892, 10.642, 21.946], ["Cu", -1.767, 9.412, 21.982], ["Cu", 0.443, 8.16, 21.986], ["Cu", 2.651, 6.894, 22.007], ["Cu", 2.688, 4.401, 21.951], ["Cu", 4.914, 3.147, 21.941], ["Cu", 7.12, 1.902, 21.933], ["Cu", 0.465, 0.666, 21.949], ["Cu", 0.457, 10.661, 21.975], ["Cu", 2.678, 9.399, 21.968], ["Cu", 4.877, 8.153, 21.986], ["Cu", 7.102, 6.902, 21.968], ["Cu", 0.446, 5.655, 21.952], ["C", 5.267, 8.2, 14.553], ["C", 1.727, 8.23, 16.412], ["C", 6.606, 4.807, 15.739], ["C", -0.699, 11.172, 14.832], ["C", 4.234, 6.493, 16.37], ["C", 2.275, 1.032, 15.477], ["C", 2.929, 9.786, 14.565]]}, "run_times": ["r²SCAN relaxation of a bulk crystal, in our DFT code, 2 runs (1 atoms): 5 s each on 8 vCPUs (AMD EPYC).", "r²SCAN relaxation of the bulk crystals on their common plane lattice, in our DFT code (1 atoms): 53 s on 16 vCPUs (Intel Xeon Platinum 8259CL).", "search for the stack's forms with the learned potentials PET-MAD-XS and PET-MAD, 7 runs (166 to 167 atoms): 2,040 to 6,450 s each on 16 vCPUs (AMD EPYC, Intel Xeon).", "r²SCAN relaxation of the stack, in our DFT code, 11 runs (165 to 167 atoms): 426 to 2,762 s each on 32 vCPUs (AMD EPYC, AMD EPYC 9755, Intel Xeon).", "r²SCAN single point of a strained bulk crystal, in our DFT code, 2 runs (1 atoms): 26 to 42 s each on 16 vCPUs (AMD EPYC 9755, Intel Xeon).", "r²SCAN relaxation of the stack, in our DFT code (164 atoms): 33 s on one H100.", "r²SCAN single point, in our DFT code (165 atoms): 93 s on one H100.", "r²SCAN single point, in our DFT code, 2 runs (166 atoms): 2,017 to 2,132 s each on 32 vCPUs (AMD EPYC).", "search for the weakest cut with the learned potentials PET-MAD-XS and PET-MAD, 2 runs (165 atoms): 614 to 637 s each on 16 vCPUs (AMD EPYC).", "r²SCAN relaxation of one of the parted halves, in our DFT code, 8 runs (75 to 90 atoms): 91 to 627 s each on 16 vCPUs (AMD EPYC, Intel Xeon).", "r²SCAN single point, in our DFT code, 2 runs (76 to 89 atoms): 998 to 1,432 s each on 16 vCPUs (AMD EPYC, Intel Xeon).", "PBEsol relaxation of a bulk crystal, in our DFT code, 2 runs (1 atoms): 4 to 5 s each on 8 vCPUs (AMD EPYC).", "PBEsol single point, in our DFT code, 2 runs (76 to 89 atoms): 506 to 758 s each on 16 vCPUs (AMD EPYC).", "RPBE relaxation of a bulk crystal, in our DFT code, 2 runs (1 atoms): 5 s each on 8 vCPUs (AMD EPYC).", "RPBE single point, in our DFT code, 2 runs (76 to 89 atoms): 791 to 1,116 s each on 16 vCPUs (Intel Xeon).", "PBEsol single point, in our DFT code (165 atoms): 809 s on 32 vCPUs (AMD EPYC).", "RPBE single point, in our DFT code (165 atoms): 885 s on 32 vCPUs (Intel Xeon).", "r²SCAN transmission in our DFT code, 3 runs (325 to 326 atoms): 205 to 228 s each on one H100.", "PBEsol transmission in our DFT code (325 atoms): 183 s on one H100.", "LAK transmission in our DFT code (325 atoms): 268 s on one H100.", "PBEsol+SOC transmission in our DFT code (325 atoms): 1,562 s on one H100."]}